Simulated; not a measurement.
{"title": "The residual resistivity of IrAl (CsCl type) with Cu on sites of Al, 6.1 for each 100 of all its sites, which is 12% of its Al sites", "composition, at.%": {"Ir": 50.0, "Al": 43.9, "Cu": 6.1}, "the perfect crystal": "IrAl (CsCl type), Pm-3m (221)", "series": ["The residual resistivity of IrAl (CsCl type) with Cu on sites of Al", "The residual resistivity of IrAl (CsCl type) with defects, about 6 for each 100 of all the crystal's sites", "The residual resistivity of aluminides with Cu on sites of Al, about 6 for each 100 of all the crystal's sites"], "method": "The Kubo–Greenwood formula, summed by our own script on the levels and velocities of plane-wave PAW DFT in VASP 6.6.1, in r²SCAN, PBEsol and LDA, all on structures that PBEsol relaxed at 400 eV on 2×2×2 k-points. Each method has one self-consistent run on each cell, on 8 other inequivalent k-points, at 400 eV, with a Gaussian smearing of 0.1 eV and the PBE PAW datasets Al, Cu and Ir. The runs have no spin, and no moments were tried. A periodic cell conducts perfectly by itself, so each one's conductivity, as a mean over directions, was summed with an added scattering rate η of 0.1 to 0.5 eV (a Lorentzian's half width), and fitted to 1/(ρ + aη) + cη. The result is the cells' mean ρ, and the extrapolation is our own. The atoms are at rest, so it leaves out phonons, as well as grain boundaries, surfaces, spin–orbit coupling and localisation beyond the cell.", "structures found by": "Three supercells of different shapes each had 106 Ir and 106 Al sites. In each, 13 random Al atoms were replaced by Cu. Each cell was shaken and relaxed on the learned potential PET-MAD, and PBEsol then relaxed its atoms and its cell. The disorder is frozen in, and wasn't annealed. We didn't calculate whether the crystal would hold so much, or would hold it in this form, so a real film may instead have other defects, clusters or a second phase.", "our tests": "We compared about 680 of our results with about 3 defects for each 100 sites, in PBEsol, with the dilute limit by another method and program, which they needn't match exactly. In hosts with ample carriers, about 530 defects with no spin gave a median of 0.99 times that limit, with four fifths between 0.78 and 1.22 times, and all between 0.3 and 2.5. Another 70 weak scatterers, whose limit is under 5 µΩ·cm, gave 0.8 to 2.3 times, and 34 that were run with spin 0.2 to 1.9. In semimetals and other hosts with few carriers, 46 gave 0.1 to 3.3 times. That leaves out the cases that we call unresolved and ten whose guests lay in another place, and no larger amount was compared. The functionals share these errors, so their spread is no bound on them.", "lab check": "This method narrowly passed its lab check on crystals. r²SCAN (or PBEsol, for three with moments) was off by a factor of 1.32 on average, where our limit for passing is 1.35, against the measured residual resistivities of 21 crystals with 2 to 26% of vacancies or solutes. It gave 0.6 to 1.3 times the measured value, but 3.5 times for one nitride whose perfect crystal is unstable. It put in the right order all ten pairs that differ only in amount, and whose measured values differ by over 20%. None had interstitials or exchanged atoms, and none was of NiAl, TiN, Ru, Mo, Rh or Ir.", "doubts": ["Spin–orbit coupling, which these values lack, raised the resistivity of a lone defect of their sort by 20% in our other runs.", "Some of these results are doubtful; see the notes after them."], "results": {"r²SCAN": {"the residual resistivity, in µΩ·cm": 42.0, "the same from each cell alone, µΩ·cm": [43.3, 31.7, 51.1], "the same from η of 0.2 to 0.6 eV, µΩ·cm": 51.1, "the same for the perfect crystal, which should give zero, µΩ·cm": 1.2, "states at the Fermi level, per eV and atom": 0.15, "the perfect crystal's states there": 0.18}, "PBEsol": {"the residual resistivity, in µΩ·cm": 41.0, "the same from each cell alone, µΩ·cm": [43.1, 31.1, 49.0], "the same from η of 0.2 to 0.6 eV, µΩ·cm": 50.4, "the same for the perfect crystal, which should give zero, µΩ·cm": 2.0, "states at the Fermi level, per eV and atom": 0.17, "the perfect crystal's states there": 0.19}, "LDA": {"the residual resistivity, in µΩ·cm": 38.4, "the same from each cell alone, µΩ·cm": [40.7, 29.1, 45.5], "the same from η of 0.2 to 0.6 eV, µΩ·cm": 47.4, "the same for the perfect crystal, which should give zero, µΩ·cm": 2.2, "states at the Fermi level, per eV and atom": 0.17, "the perfect crystal's states there": 0.19}}, "the methods' range, as % of their mean": 9, "the resistivity over the number of defects for each 100 of all the sites, µΩ·cm": {"r²SCAN": 6.8, "PBEsol": 6.7, "LDA": 6.3}, "the relaxed cells, in PBEsol": {"density, g/cm³": 14.0, "the perfect crystal's density, g/cm³": 13.6, "swelling over the perfect crystal with as many sites, % by volume (unsure by 0.5 points or more)": -0.7, "the largest principal strain of any cell against the perfect crystal, at equal volumes, % (unsure by up to 2 points)": 0.1, "rms move of the atoms from their sites, Å": 0.03, "shortest and typical distance from an atom of the first element to the nearest of the second, Å": {"Cu–Cu": [2.93, 3.37], "Cu–Al": [2.91, 2.93], "Cu–Ir": [2.55, 2.57], "Al–Al": [2.92, 2.97], "Al–Ir": [2.52, 2.55], "Ir–Ir": [2.95, 2.97]}}, "the first cell": {"vectors, Å": [[0.0, -11.943, 5.968], [2.977, -5.971, -11.935], [14.912, 2.989, 2.989]], "atoms, Å": [["Al", 4.49, -10.49, -7.47], ["Al", 4.45, -16.44, -4.49], ["Al", 4.51, -13.44, -4.51], ["Al", 4.47, -13.44, -1.48], ["Al", 4.48, -10.46, -4.48], ["Al", 4.49, -10.47, -1.48], ["Al", 4.44, -10.41, 1.51], ["Al", 4.47, -10.46, 4.47], ["Al", 4.49, -7.45, -7.5], ["Al", 4.48, -7.47, -4.48], ["Al", 4.48, -7.46, -1.45], ["Al", 4.47, -7.47, 4.46], ["Al", 4.5, -4.46, -7.46], ["Al", 4.52, -4.47, -4.47], ["Al", 4.48, -4.47, -1.45], ["Al", 7.44, -10.45, -7.51], ["Al", 4.51, -13.43, 1.5], ["Al", 4.47, -1.5, -1.5], ["Al", 4.44, -1.52, 1.49], ["Al", 7.45, -16.37, -4.49], ["Al", 7.45, -13.43, -1.48], ["Al", 7.45, -10.5, -4.49], ["Al", 7.48, -10.46, -1.48], ["Al", 7.46, -10.48, 1.51], ["Al", 7.48, -10.4, 4.48], ["Al", 7.45, -7.46, -7.46], ["Al", 7.46, -7.44, -4.46], ["Al", 7.45, -7.46, -1.47], ["Al", 7.43, -7.48, 1.53], ["Al", 10.39, -13.43, -4.52], ["Al", 7.45, -4.47, -7.43], ["Al", 7.44, -4.48, -1.5], ["Al", 7.43, -4.47, 1.49], ["Al", 7.43, -4.52, 4.47], ["Al", 7.48, -1.49, -1.51], ["Al", 7.46, -1.48, 1.49], ["Al", 10.41, -7.46, -7.46], ["Al", 7.46, -10.44, 7.45], ["Al", 10.41, -13.41, -1.48], ["Al", 10.42, -10.46, -4.45], ["Al", 10.43, -10.45, 1.51], ["Al", 10.42, -7.47, -4.47], ["Al", 10.42, -7.5, -1.49], ["Al", 10.43, -7.47, 1.5], ["Al", 10.4, -7.49, 4.48], ["Al", 13.4, -13.43, -4.46], ["Al", 10.41, -4.46, -7.45], ["Al", 10.39, -4.47, -4.47], ["Al", 10.43, -4.44, -1.48], ["Al", 10.43, -4.48, 1.5], ["Al", 10.43, -4.48, 4.48], ["Al", 10.38, -1.48, -4.42], ["Al", 10.43, -1.48, 1.47], ["Al", 13.41, -7.46, -7.45], ["Al", 10.43, 1.51, 1.46], ["Al", 13.44, -13.43, -1.48], ["Al", 13.41, -10.47, -4.47], ["Al", 13.38, -10.46, -1.49], ["Al", 13.41, -10.46, 1.51], ["Al", 13.39, -10.45, 4.48], ["Al", 13.4, -7.47, -4.47], ["Al", 13.41, -7.47, -1.49], ["Al", 13.41, -7.48, 1.5], ["Al", 13.46, -7.46, 4.48], ["Al", 13.43, -7.47, 7.49], ["Al", 13.41, -4.46, -7.45], ["Al", 13.41, -4.46, -4.47], ["Al", 13.42, -4.47, -1.49], ["Al", 13.42, -4.48, 1.5], ["Al", 13.42, -4.48, 4.48], ["Al", 16.44, -10.46, -4.48], ["Al", 13.4, -1.47, -4.47], ["Al", 13.38, -1.49, -1.48], ["Al", 13.42, -1.48, 1.5], ["Al", 13.43, -1.49, 4.49], ["Al", 13.42, 1.5, 1.49], ["Al", 16.44, -4.43, -7.45], ["Al", 16.41, -10.48, -1.49], ["Al", 16.41, -10.45, 1.5], ["Al", 1.49, -13.41, 1.5], ["Al", 16.41, -7.46, -4.48], ["Al", 16.41, -7.47, -1.5], ["Al", 1.5, -10.46, -1.46], ["Al", 1.5, -10.41, 4.44], ["Al", 16.41, -4.47, -4.48], ["Al", 16.41, -4.48, -1.49], ["Al", 1.5, -7.46, -1.48], ["Al", 1.53, -7.51, 1.52], ["Al", 16.41, -1.49, -4.51], ["Al", 1.5, -4.48, -4.48], ["Al", 1.5, -4.48, -1.48], ["Al", 1.53, -4.45, 1.5], ["Al", 1.5, -1.49, -1.45], ["Cu", 4.47, -7.45, 1.49], ["Cu", 4.47, -4.51, 1.5], ["Cu", 7.45, -13.43, -4.49], ["Cu", 7.44, -7.46, 4.46], ["Cu", 7.46, -4.45, -4.46], ["Cu", 7.47, -13.45, 1.52], ["Cu", 10.42, -10.46, -1.49], ["Cu", 10.43, -10.47, 4.49], ["Cu", 10.43, -1.47, -1.48], ["Cu", 16.41, -13.43, -1.49], ["Cu", 1.49, -10.44, 1.49], ["Cu", 4.47, -13.44, -7.47], ["Cu", 4.47, -7.46, -10.44], ["Ir", 14.89, -2.98, 5.95], ["Ir", 14.92, -8.95, 8.93], ["Ir", 2.98, -14.92, -5.96], ["Ir", 2.99, -14.91, -2.97], ["Ir", 2.96, -11.93, -5.96], ["Ir", 2.98, -11.94, -2.99], ["Ir", 2.99, -11.97, 0.0], ["Ir", 2.98, -11.98, 2.99], ["Ir", 2.96, -8.96, -8.94], ["Ir", 2.99, -8.95, -5.98], ["Ir", 2.98, -8.96, -3.0], ["Ir", 2.99, -8.97, -0.04], ["Ir", 3.0, -8.98, 2.99], ["Ir", 2.99, -5.96, -8.92], ["Ir", 2.99, -5.97, -5.96], ["Ir", 2.98, -5.98, -2.99], ["Ir", 2.96, -5.98, -0.02], ["Ir", 2.96, -5.97, 2.97], ["Ir", 2.98, -3.0, -5.96], ["Ir", 2.97, -3.0, -3.0], ["Ir", 2.98, -2.98, -0.02], ["Ir", 3.0, 0.01, 0.0], ["Ir", 5.96, -14.94, -5.96], ["Ir", 5.96, -14.92, -2.98], ["Ir", 5.96, -11.92, -5.97], ["Ir", 5.95, -11.94, -2.97], ["Ir", 5.96, -11.93, 0.01], ["Ir", 5.95, -11.94, 3.0], ["Ir", 5.96, -8.94, -8.93], ["Ir", 5.96, -8.95, -5.96], ["Ir", 5.96, -8.96, -2.99], ["Ir", 5.98, -8.98, -0.01], ["Ir", 5.97, -8.98, 2.98], ["Ir", 5.96, -8.98, 5.96], ["Ir", 5.99, -5.94, -8.95], ["Ir", 5.96, -5.98, -5.97], ["Ir", 5.95, -5.99, -2.98], ["Ir", 5.99, -5.97, -0.01], ["Ir", 5.97, -5.96, 2.97], ["Ir", 5.95, -2.98, -5.97], ["Ir", 5.94, -2.99, -2.96], ["Ir", 5.97, -2.96, 0.01], ["Ir", 5.98, -2.95, 2.99], ["Ir", 5.96, 0.0, 0.01], ["Ir", 8.95, -14.93, -2.98], ["Ir", 8.94, -11.92, -5.98], ["Ir", 8.93, -11.95, -2.98], ["Ir", 8.94, -11.94, 0.01], ["Ir", 8.93, -11.92, 3.01], ["Ir", 8.93, -8.95, -5.97], ["Ir", 8.92, -8.95, -3.0], ["Ir", 8.94, -8.94, 0.01], ["Ir", 8.96, -8.94, 2.97], ["Ir", 8.95, -8.93, 6.0], ["Ir", 8.94, -5.96, -8.96], ["Ir", 8.95, -5.98, -5.97], ["Ir", 8.96, -5.99, -2.96], ["Ir", 8.96, -5.97, 0.0], ["Ir", 8.97, -5.95, 2.98], ["Ir", 8.95, -2.98, -5.97], ["Ir", 8.95, -3.01, -2.95], ["Ir", 8.94, -3.0, 0.03], ["Ir", 8.95, -2.97, 3.0], ["Ir", 8.93, 0.0, 0.03], ["Ir", 11.92, -14.92, -2.96], ["Ir", 11.93, -11.92, -5.96], ["Ir", 11.92, -11.96, -2.98], ["Ir", 11.93, -11.95, 0.01], ["Ir", 11.94, -11.94, 2.98], ["Ir", 11.91, -8.95, -5.97], ["Ir", 11.93, -8.95, -2.99], ["Ir", 11.93, -8.95, 0.0], ["Ir", 11.94, -8.93, 2.99], ["Ir", 11.94, -8.92, 5.97], ["Ir", 11.92, -5.96, -8.93], ["Ir", 11.92, -5.96, -5.95], ["Ir", 11.93, -5.97, -2.98], ["Ir", 11.93, -5.97, 0.0], ["Ir", 11.93, -5.97, 2.99], ["Ir", 11.92, -5.97, 5.96], ["Ir", 11.92, -2.98, -5.96], ["Ir", 11.95, -3.0, -2.98], ["Ir", 11.94, -3.0, 0.03], ["Ir", 11.92, -2.98, 3.0], ["Ir", 11.95, 0.0, 0.03], ["Ir", 11.92, 0.01, 3.01], ["Ir", 14.89, -14.94, -2.98], ["Ir", 14.89, -11.93, -2.99], ["Ir", 14.9, -11.92, 0.01], ["Ir", 14.93, -11.95, 3.0], ["Ir", 14.89, -8.96, -5.96], ["Ir", 14.91, -8.96, -2.99], ["Ir", 14.92, -8.95, -0.01], ["Ir", 14.91, -8.98, 2.97], ["Ir", 14.91, -8.98, 5.97], ["Ir", 14.9, -5.97, -5.96], ["Ir", 14.91, -5.97, -2.98], ["Ir", 14.92, -5.97, -0.01], ["Ir", 14.9, -5.96, 2.96], ["Ir", 14.88, -5.97, 5.96], ["Ir", 14.89, -2.99, -5.95], ["Ir", 14.92, -2.98, -2.97], ["Ir", 14.92, -2.99, 0.0], ["Ir", 14.9, -2.99, 2.99], ["Ir", 14.93, -0.01, 0.0], ["Ir", 14.89, -0.01, 2.98]]}, "notes_on_the_results": {"doubts": ["In r²SCAN, PBEsol and LDA a higher range of η moves the value by over 20%."]}, "run_times": ["relaxations with the learned potential PET-MAD, and not DFT, 4 runs (212 atoms): 19 to 33 s each on 4 vCPUs (AMD EPYC, Intel Xeon).", "PBEsol relaxation, in VASP, 4 runs (212 atoms): 726 to 2,473 s each on 32 vCPUs (AMD EPYC).", "r²SCAN single point with optical matrix elements, in VASP, 6 runs (212 atoms): 1,702 to 4,141 s each on 32 vCPUs (AMD EPYC, Intel Xeon).", "PBEsol single point with optical matrix elements, in VASP, 6 runs (212 atoms): 1,143 to 2,952 s each on 32 vCPUs (AMD EPYC, Intel Xeon).", "LDA single point with optical matrix elements, in VASP, 6 runs (212 atoms): 776 to 3,931 s each on 32 vCPUs (AMD EPYC, Intel Xeon)."]}